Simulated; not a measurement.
{"material": "amorphous Ti₈₆Te₁₄ oxide", "family": "optical oxide films and glasses", "design": {"base": "Ti", "second": "Te", "second_percent": 14, "third": null, "third_percent": 0, "fourth": null, "fourth_percent": 0}, "nominal_atomic_percent": {"O": 66.67, "Te": 4.67, "Ti": 28.67}, "method": "One cell of this glass, which learned potentials quenched from the melt and DFT then relaxed. One cell's values scatter about the glass's. Springs kept the hot anions from pairing. So fast a quench leaves more disorder than a real glass has, and the composition may really crystallise or unmix. VASP then calculated the cells in r²SCAN+rVV10 at one k-point, without spin. A cell counts as relaxed if no force is over 0.15 eV/Å. A learned potential proposes how the ions follow a strain or a field, and directions in which it slides are pinned. That can leave one cell's modulus a fifth too high. The moduli are Voigt's averages, an upper bound. Neighbours are counted within 1.32 times the cation's usual distance to its three nearest anions, and their means are over the cations. The mean bond length averages each kind of bond's median. The formation energy is from the elements' crystals and molecules, whose runs had their own cutoff and k-meshes, with no correction. The electrons' responses are plain r²SCAN's. The spectrum is of independent electrons on a finer mesh, with the empty bands raised by HSE06's shift. Tauc's line is fitted where α is 30,000 to 200,000 per cm, and no gap is given where it ends well below the cells' lowest transitions. The index is at 633 nm, from ε∞ in a finite field, with that spectrum's dispersion.", "check_against_measurements": {"summary": "Against measurements on dense films and bulk glasses of oxides and oxynitrides, this method's mean error, and its root-mean-square error in a change, were: density 1% low and 5% (45 cases); Young's modulus 18% low and 21% (29 cases); index 1% high and 3% (34 cases); dielectric constant κ 3% low and 37% (76 cases); Tauc gap 13% low and 23% (31 cases, and 1 with no value). Over amorphous materials of all sorts, they were 1% high and 2% for 50 bond lengths, and 1% high and 13% for 53 coordination numbers. No formation energy or thermal conductivity was compared.", "properties": {"density": {"bar": "met", "least_change_taken_as_resolved": "12%"}, "Young's modulus": {"bar": "missed, with an error in a change of 21% (23% among films), against a bar of 11% and 64% for predicting no change", "least_change_taken_as_resolved": "26%"}, "refractive index": {"bar": "missed, with an error in a change of 4.1% among films, against a bar of 3.5% and 19% for predicting no change", "least_change_taken_as_resolved": "7%"}, "dielectric constant κ": {"bar": "missed, with an error in a change of 37% (45% among films), against a bar of 15% and 90% for predicting no change", "least_change_taken_as_resolved": "57%"}, "Tauc gap": {"bar": "missed, with an error in a change of 23%, against a bar of 9% and 39% for predicting no change", "least_change_taken_as_resolved": "26%"}, "mean bond length": {"bar": "missed, with an error in a change of 2.7% among films, against a bar of 2% and 22% for predicting no change", "least_change_taken_as_resolved": "4%"}, "mean coordination number": {"bar": "missed, with an error in a change of 13% (15% among films), against a bar of 10% and 69% for predicting no change", "least_change_taken_as_resolved": "17%"}}}, "atoms_in_the_cell": {"O": 66, "Te": 4, "Ti": 29}, "density_g_per_cm3": 4.107, "youngs_modulus_gpa": 105.662, "mean_coordination": 5.424, "mean_bond_length_angstrom": 1.932, "formation_energy_ev_per_atom": -3.02, "static_dielectric_constant": 30.658, "refractive_index": 2.383, "tauc_gap_ev": 3.74, "bulk_modulus_gpa": 74.617, "shear_modulus_gpa": 41.797, "electronic_dielectric_constant": 5.313, "hse06_gap_between_levels_at_gamma_ev": 3.633, "failures": [], "structure_from_the_learned_potential": {"cubic_cell_side_angstrom": 10.606, "positions_angstrom": {"O": [[9.777, 7.23, 8.295], [6.753, 7.94, 0.127], [1.572, 2.353, 1.528], [8.91, 1.319, 7.765], [7.998, 5.839, 9.923], [8.953, 3.394, 5.896], [4.413, 7.342, 5.984], [8.901, 9.512, 6.611], [5.012, 6.132, 0.787], [8.583, 9.686, 9.584], [5.325, 9.966, 1.294], [6.828, 4.322, 1.034], [7.53, 5.522, 7.068], [0.662, 2.712, 7.375], [10.423, 0.573, 2.142], [10.091, 5.711, 5.884], [9.707, 3.81, 1.233], [8.556, 2.127, 2.677], [6.827, 8.298, 7.8], [4.501, 7.638, 8.516], [1.039, 3.107, 9.864], [9.143, 3.945, 8.861], [1.888, 7.819, 7.61], [9.265, 0.93, 4.873], [6.774, 0.138, 3.651], [4.218, 6.333, 3.511], [8.602, 6.236, 1.961], [6.287, 0.168, 9.278], [0.424, 0.699, 9.751], [3.858, 1.911, 0.088], [9.242, 9.278, 3.853], [6.203, 1.89, 1.554], [0.818, 0.085, 6.7], [2.923, 4.568, 6.951], [3.37, 4.591, 9.628], [3.511, 10.413, 6.979], [5.667, 5.542, 8.625], [2.435, 7.866, 2.351], [0.792, 5.353, 8.249], [6.604, 7.385, 2.832], [6.225, 2.983, 9.645], [1.373, 9.788, 4.045], [8.178, 10.11, 1.393], [3.106, 3.916, 4.467], [10.253, 4.183, 3.561], [6.772, 2.539, 4.954], [6.666, 0.534, 6.858], [4.525, 9.355, 3.834], [2.737, 9.524, 9.604], [2.059, 6.492, 5.044], [2.752, 1.915, 8.453], [6.888, 3.047, 7.367], [1.132, 2.101, 3.839], [0.256, 8.916, 0.455], [8.835, 1.721, 10.501], [1.836, 5.079, 2.18], [0.221, 8.138, 5.576], [3.572, 1.362, 3.126], [0.12, 6.127, 0.27], [5.368, 5.043, 5.834], [0.07, 6.921, 3.115], [6.759, 7.505, 5.32], [2.798, 7.024, 0.095], [4.123, 3.985, 1.935], [7.577, 5.128, 4.115], [2.283, 10.504, 1.236]], "Te": [[2.25, 1.298, 6.686], [8.163, 6.938, 3.895], [0.101, 3.999, 5.468], [5.669, 1.68, 8.205]], "Ti": [[7.735, 9.833, 7.919], [2.034, 8.75, 0.553], [9.981, 2.232, 8.862], [7.035, 6.26, 0.942], [8.52, 0.139, 3.168], [10.217, 9.886, 5.464], [1.333, 7.774, 4.004], [2.054, 1.589, 10.412], [0.405, 6.929, 7.049], [5.935, 6.869, 7.111], [1.675, 0.506, 2.872], [2.034, 3.972, 8.494], [9.773, 10.381, 0.211], [2.842, 3.132, 2.911], [8.025, 1.698, 5.998], [5.187, 7.735, 4.26], [5.139, 3.041, 0.69], [3.543, 5.393, 5.481], [6.787, 9.67, 0.227], [9.848, 5.746, 9.379], [7.933, 2.786, 1.093], [6.981, 4.247, 5.571], [4.215, 6.201, 9.734], [3.283, 6.18, 1.897], [5.139, 0.188, 2.864], [3.228, 8.88, 8.001], [10.504, 5.484, 1.941], [7.257, 4.563, 8.597], [10.401, 2.562, 2.479]]}}, "structure_relaxed_by_dft": {"cubic_cell_side_angstrom": 10.61, "positions_angstrom": {"O": [[9.769, 7.236, 8.28], [6.759, 7.949, 0.135], [1.595, 2.329, 1.543], [8.913, 1.313, 7.782], [8.001, 5.845, 9.935], [8.961, 3.385, 5.896], [4.421, 7.311, 5.976], [8.896, 9.539, 6.596], [5.01, 6.135, 0.783], [8.605, 9.69, 9.588], [5.313, 9.988, 1.276], [6.841, 4.335, 1.046], [7.521, 5.509, 7.063], [0.663, 2.699, 7.414], [10.427, 0.575, 2.128], [10.092, 5.707, 5.866], [9.739, 3.805, 1.233], [8.565, 2.129, 2.67], [6.829, 8.307, 7.808], [4.478, 7.658, 8.502], [1.061, 3.101, 9.893], [9.145, 3.955, 8.878], [1.866, 7.832, 7.636], [9.285, 0.942, 4.855], [6.775, 0.132, 3.653], [4.184, 6.327, 3.516], [8.618, 6.241, 1.969], [6.342, 0.212, 9.289], [0.417, 0.702, 9.751], [3.872, 1.94, 0.095], [9.26, 9.295, 3.839], [6.216, 1.907, 1.546], [0.809, 0.09, 6.691], [2.915, 4.549, 6.959], [3.36, 4.62, 9.634], [3.472, 10.411, 6.979], [5.683, 5.573, 8.644], [2.43, 7.878, 2.351], [0.778, 5.349, 8.25], [6.597, 7.329, 2.835], [6.246, 2.989, 9.644], [1.351, 9.789, 4.053], [8.178, 10.13, 1.381], [3.024, 3.947, 4.442], [10.265, 4.183, 3.56], [6.777, 2.513, 4.963], [6.673, 0.536, 6.865], [4.518, 9.34, 3.816], [2.719, 9.579, 9.624], [2.043, 6.509, 5.102], [2.742, 1.885, 8.466], [6.911, 3.036, 7.378], [1.12, 2.077, 3.84], [0.259, 8.92, 0.484], [8.851, 1.724, 10.513], [1.847, 5.075, 2.134], [0.202, 8.136, 5.573], [3.58, 1.359, 3.133], [0.117, 6.144, 0.265], [5.35, 4.997, 5.814], [0.09, 6.891, 3.139], [6.757, 7.473, 5.311], [2.81, 7.051, 0.1], [4.144, 4.002, 1.955], [7.601, 5.114, 4.119], [2.289, 10.523, 1.243]], "Te": [[2.238, 1.299, 6.698], [8.169, 6.914, 3.902], [0.086, 4.004, 5.455], [5.691, 1.686, 8.204]], "Ti": [[7.761, 9.845, 7.927], [2.038, 8.762, 0.575], [9.995, 2.237, 8.878], [7.03, 6.275, 0.96], [8.519, 0.15, 3.155], [10.225, 9.89, 5.44], [1.345, 7.77, 4.015], [2.075, 1.562, 10.402], [0.403, 6.937, 7.033], [5.953, 6.888, 7.104], [1.691, 0.507, 2.887], [2.019, 3.987, 8.506], [9.788, 10.38, 0.216], [2.845, 3.142, 2.882], [8.051, 1.675, 6.009], [5.176, 7.712, 4.255], [5.158, 3.07, 0.698], [3.53, 5.38, 5.482], [6.786, 9.69, 0.231], [9.84, 5.77, 9.381], [7.941, 2.792, 1.084], [6.97, 4.22, 5.561], [4.221, 6.222, 9.717], [3.292, 6.184, 1.87], [5.138, 0.178, 2.87], [3.2, 8.905, 8.035], [10.524, 5.481, 1.936], [7.263, 4.567, 8.613], [10.41, 2.544, 2.469]]}}, "run_times": ["melt and quench on the learned potential PET-MAD-S 1.6 (with VASP's single points, to correct its pressure), 6 runs (99 to 102 atoms): 6,008 to 8,518 s each on 4 vCPUs (AMD EPYC, Intel Xeon).", "r²SCAN+rVV10 relaxation in VASP, 6 runs (99 to 102 atoms): 580 to 1,631 s each on 16 vCPUs (AMD EPYC, Intel Xeon).", "r²SCAN response to a field in VASP, 4 runs (99 to 102 atoms): 1,293 to 2,056 s each on 16 vCPUs (AMD EPYC, Intel Xeon).", "r²SCAN+rVV10 force constants in VASP, 4 runs (99 to 102 atoms): 550 to 720 s each on 16 vCPUs (AMD EPYC).", "r²SCAN+rVV10 elastic constants in VASP, 6 runs (99 to 102 atoms): 1,005 to 2,178 s each on 16 vCPUs (AMD EPYC, Intel Xeon).", "HSE06 levels in VASP, 4 runs (99 to 102 atoms): 255 to 362 s each on 16 vCPUs (AMD EPYC).", "r²SCAN optical spectrum in VASP, 4 runs (99 to 102 atoms): 636 to 1,373 s each on 16 vCPUs (AMD EPYC)."]}